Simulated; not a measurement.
{"material": "amorphous SiO₂/largely crystalline HfO₂ with an oxide layer of 75% Po and 25% Ga", "family": "dipole layers between amorphous silica and largely crystalline hafnia", "design": {"dopant": "Po", "codopant": "Ga", "share": 25}, "added_cations_1e14_per_cm2": {"Ga": 1.81, "Po": 5.44}, "method": "Learned potentials made this structure. NEP89 quenched the two films, and PET-MAD relaxed them, and then, with every mass set to 25 u, melted the middle of the stack at 5000 K, held it at 3200 K for 4.5 ps, cooled it to 1400 K in 9 ps and then to 100 K, and relaxed it. r²SCAN at 500 eV (PAW, Γ point, dipole correction) then relaxed it for up to 12 steps, towards 0.12 eV/Å. Atoms tagged 0 stayed where the potentials put them, and those tagged 2 moved as one body. The undoped stacks' and crystalline oxides' values were calculated beforehand in the DFT code, with the same PAW files. A threshold shift is the vacuum step of a blank, which is the same stack with a layer of HfO₂, less this stack's.", "check_against_measurements": "This method missed its check: for six elements, differences between mean shifts were 0.32 V off, where 0.25 was allowed and predicting no change gives 0.44. That supports a large change's direction, and not its size. The other quantities are unchecked. No measured shift was compared for Ga. No measured shift was compared for Po.", "limits": "There is no silicon channel, gate metal or fixed charge, and the layer was put at the interface by hand. The potentials have no explicit long-range electrostatics. PET-MAD's energies favour large dipoles more than r²SCAN's do, so it probably exaggerates differences between layers. The slab's free faces can set its gap. The melt's height is fixed by an assumed volume for each oxide, which the added thickness mostly repeats.", "note": "This is one small glass. Its step scatters from glass to glass by 0.6 to 1.2 V, depending on the layer, so only the mean of many is a prediction. A state's shares are as the DFT code divides it among the atoms, and another division would give other shares.", "zero_of_the_shifts": "The blank only adds HfO₂ to HfO₂, which should shift nothing, yet its vacuum step lies 0.26 ± 0.05 V from that of the stack with no layer, for an unknown cause. So the zero of these shifts is unsure by about that much, and those from the blank were mostly more negative than the measured ones.", "threshold_shift_of_all_cells_V": {"mean": -0.705, "standard_error": 0.066, "cells": 123, "mean_from_the_stack_with_no_layer": -0.446}, "left_out_of_the_mean_because": "the gap was under 0.2 eV", "r2SCAN": {"vacuum_step_hafnia_less_silica_eV": -2.021, "slab_gap_eV": 0.029, "highest_filled_state_shares": {"Si": 0.04, "O": 0.94, "Hf": 0.0, "Po": 0.01, "Ga": 0.0}, "lowest_empty_state_shares": {"Si": 0.01, "O": 0.44, "Hf": 0.01, "Po": 0.54, "Ga": 0.0}, "threshold_shift_V": 0.625, "largest_force_left_eV_per_angstrom": 0.335, "dopants": {"Ga": {"effective_coordination_number": 4.44, "oxygen_bond_angstrom": 1.889, "share_of_its_oxygens_on_Si": 0.33, "share_of_its_oxygens_on_Hf": 0.33}, "Po": {"effective_coordination_number": 3.67, "oxygen_bond_angstrom": 2.096, "share_of_its_oxygens_on_Si": 0.12, "share_of_its_oxygens_on_Hf": 0.53}}, "Si_O_Si_bridges": 44, "oxygens_on_one_Si": 7, "O_O_bonds": 0}, "structure_from_the_learned_potentials": {"cell_angstrom": [10.5, 10.5, 29.0], "elements": "Si O O Si O O O O O O O O O O Si O O O O Si O Si O Si O O O Si O O Si O Si Si O O O O O Si O O Si Si Si Si Si O O O O O O Si Si O O O Si Si Si Si O O O O O O Si Si O O O O Hf O O Hf Hf O O Hf O O O O O Hf Hf O O Hf Hf O O Hf O O O O O Hf O O O Hf Hf Hf O O Hf O O O Hf O O O O O O O O Hf O Hf Hf Hf Hf O O O O O O O O Hf Hf Hf Hf O O O Po O O O Po O Po O Po O Ga O O O Po O O O O Po Ga O O", "tags": "10011111001101001000000010101101100110010001010000011001001111001111100122122122222111111222112121112121222112121222112211221121211122121222111111111111111111111111111", "positions_angstrom": [[5.276, 6.579, 9.27], [6.033, 1.217, 6.197], [3.886, 8.082, 8.512], [2.102, 4.828, 12.655], [0.977, 1.842, 11.886], [10.139, 7.412, 11.257], [9.884, 1.198, 9.816], [6.164, 7.809, 9.496], [4.447, 2.524, 7.923], [1.002, 2.716, 5.16], [2.428, 3.975, 11.315], [7.405, 4.394, 14.623], [8.086, 0.843, 7.882], [1.646, 7.977, 9.736], [3.244, 1.565, 8.453], [6.092, 9.52, 7.729], [0.626, 5.411, 12.386], [9.304, 9.105, 7.931], [6.905, 5.936, 5.925], [1.547, 9.244, 5.764], [5.449, 5.414, 8.176], [9.769, 4.477, 8.392], [0.288, 3.91, 7.292], [2.596, 6.413, 5.886], [7.353, 1.572, 10.368], [10.462, 9.365, 5.484], [6.312, 1.668, 12.894], [6.982, 0.121, 6.899], [2.025, 3.884, 13.962], [4.506, 5.928, 10.524], [2.14, 1.703, 5.774], [3.318, 5.878, 12.859], [5.389, 9.36, 11.747], [4.805, 9.402, 8.7], [7.857, 9.764, 5.83], [8.762, 3.259, 8.826], [6.253, 4.74, 18.554], [8.753, 5.523, 7.702], [1.642, 5.239, 5.288], [2.45, 2.378, 11.356], [5.622, 3.816, 6.024], [9.032, 7.354, 5.868], [8.516, 5.862, 6.138], [7.383, 0.938, 11.856], [4.952, 2.414, 6.372], [10.318, 0.847, 11.304], [9.152, 8.893, 6.296], [4.192, 6.049, 5.867], [2.104, 0.169, 5.222], [2.278, 7.878, 5.182], [9.487, 4.816, 5.277], [2.654, 1.815, 9.894], [0.36, 9.848, 11.324], [5.515, 5.344, 6.54], [2.284, 7.912, 8.264], [4.83, 9.816, 10.326], [2.138, 6.531, 7.442], [2.01, 1.713, 7.411], [8.487, 1.717, 9.164], [0.988, 8.354, 11.166], [10.035, 5.774, 11.224], [4.682, 6.312, 12.103], [3.814, 0.082, 8.29], [1.738, 9.137, 7.367], [10.386, 5.139, 9.759], [8.986, 0.982, 12.319], [5.102, 7.862, 12.216], [3.715, 1.96, 12.24], [4.721, 1.296, 13.294], [0.465, 4.179, 5.702], [3.65, 2.209, 5.425], [4.629, 10.183, 12.99], [7.289, 9.972, 23.774], [2.041, 2.96, 23.791], [7.506, 8.179, 19.662], [2.042, 9.965, 23.779], [4.485, 6.457, 23.84], [2.437, 8.266, 19.7], [5.914, 2.961, 22.3], [9.729, 2.964, 23.837], [7.289, 2.968, 23.767], [0.669, 9.966, 22.308], [9.73, 6.468, 23.831], [9.336, 2.369, 16.335], [1.005, 8.209, 18.298], [8.731, 2.667, 19.395], [3.465, 2.936, 19.972], [4.986, 3.065, 18.541], [7.788, 4.511, 19.708], [2.041, 6.468, 23.79], [4.485, 2.955, 23.835], [0.671, 2.967, 22.316], [2.352, 4.718, 19.688], [8.666, 6.397, 20.027], [10.054, 4.715, 22.022], [4.421, 10.169, 17.856], [2.078, 8.213, 21.828], [3.391, 10.174, 19.639], [6.208, 9.846, 20.08], [4.09, 7.894, 15.021], [7.326, 8.215, 21.823], [10.173, 6.479, 18.653], [10.052, 8.217, 22.016], [0.923, 6.456, 20.227], [2.08, 4.718, 21.835], [8.584, 8.216, 23.405], [3.333, 1.208, 23.413], [7.446, 1.001, 19.717], [8.337, 9.787, 15.221], [7.327, 4.723, 21.818], [2.172, 1.32, 19.684], [4.484, 9.958, 23.838], [9.076, 4.801, 18.102], [9.73, 9.966, 23.83], [8.58, 1.216, 23.402], [7.324, 1.216, 21.816], [0.97, 9.955, 20.22], [6.073, 6.728, 20.169], [10.053, 1.219, 22.018], [4.798, 1.209, 22.016], [3.424, 6.463, 19.929], [5.816, 9.979, 16.298], [4.803, 4.712, 22.025], [3.333, 8.207, 23.413], [6.261, 2.834, 20.188], [4.94, 6.392, 18.505], [8.581, 4.715, 23.405], [10.173, 9.808, 18.633], [5.915, 9.961, 22.305], [0.898, 3.047, 20.056], [3.471, 1.616, 17.801], [3.902, 8.21, 18.172], [2.077, 1.22, 21.828], [4.801, 8.209, 22.022], [1.017, 4.872, 18.18], [7.291, 6.467, 23.784], [8.788, 9.911, 20.09], [0.672, 6.466, 22.313], [5.92, 6.462, 22.31], [3.336, 4.709, 23.418], [10.355, 3.127, 18.102], [8.408, 0.34, 17.873], [1.429, 1.013, 14.617], [3.773, 4.692, 18.138], [6.143, 7.994, 15.716], [1.419, 2.907, 16.377], [6.42, 7.806, 17.8], [8.605, 5.268, 11.738], [7.471, 1.106, 16.274], [9.02, 8.129, 18.199], [5.427, 4.327, 15.087], [2.0, 8.206, 12.392], [0.346, 2.718, 14.658], [6.955, 9.853, 11.892], [2.745, 1.491, 16.002], [0.589, 8.394, 15.037], [5.871, 5.53, 12.857], [2.983, 10.141, 16.353], [9.434, 8.771, 13.856], [5.868, 3.061, 16.575], [5.429, 6.023, 16.292], [0.65, 1.124, 18.288], [4.282, 1.722, 14.777], [2.556, 9.112, 14.413], [7.692, 5.587, 13.241], [8.277, 7.123, 14.164], [6.033, 1.19, 18.17]]}, "structure_after_r2SCAN": {"cell_angstrom": [10.5, 10.5, 29.0], "elements": "Si O O Si O O O O O O O O O O Si O O O O Si O Si O Si O O O Si O O Si O Si Si O O O O O Si O O Si Si Si Si Si O O O O O O Si Si O O O Si Si Si Si O O O O O O Si Si O O O O Hf O O Hf Hf O O Hf O O O O O Hf Hf O O Hf Hf O O Hf O O O O O Hf O O O Hf Hf Hf O O Hf O O O Hf O O O O O O O O Hf O Hf Hf Hf Hf O O O O O O O O Hf Hf Hf Hf O O O Po O O O Po O Po O Po O Ga O O O Po O O O O Po Ga O O", "tags": "10011111001101001000000010101101100110010001010000011001001111001111100122122122222111111222112121112121222112121222112211221121211122121222111111111111111111111111111", "positions_angstrom": [[5.452, 6.43, 9.396], [6.033, 1.217, 6.197], [3.886, 8.082, 8.512], [2.166, 4.741, 12.696], [1.077, 1.649, 11.931], [10.033, 7.282, 11.115], [9.949, 1.325, 9.796], [6.286, 7.688, 9.63], [4.447, 2.524, 7.923], [1.002, 2.716, 5.16], [2.504, 3.846, 11.391], [7.708, 3.92, 14.468], [8.086, 0.843, 7.882], [1.692, 7.892, 9.76], [3.244, 1.565, 8.453], [6.092, 9.52, 7.729], [0.745, 5.418, 12.331], [9.304, 9.105, 7.931], [6.905, 5.936, 5.925], [1.547, 9.244, 5.764], [5.449, 5.414, 8.176], [9.769, 4.477, 8.392], [0.288, 3.91, 7.292], [2.596, 6.413, 5.886], [7.404, 1.495, 10.351], [10.462, 9.365, 5.484], [6.391, 1.507, 12.846], [6.982, 0.121, 6.899], [2.042, 3.816, 14.008], [4.782, 5.668, 10.643], [2.14, 1.703, 5.774], [3.42, 5.79, 12.889], [5.51, 9.192, 11.684], [4.805, 9.402, 8.7], [7.857, 9.764, 5.83], [8.721, 3.289, 8.82], [6.831, 4.164, 18.482], [8.753, 5.523, 7.702], [1.642, 5.239, 5.288], [2.531, 2.247, 11.402], [5.622, 3.816, 6.024], [9.032, 7.354, 5.868], [8.516, 5.862, 6.138], [7.471, 0.802, 11.805], [4.952, 2.414, 6.372], [10.346, 0.792, 11.235], [9.152, 8.893, 6.296], [4.192, 6.049, 5.867], [2.104, 0.169, 5.222], [2.278, 7.878, 5.182], [9.487, 4.816, 5.277], [2.698, 1.753, 9.919], [0.266, 9.771, 11.087], [5.515, 5.344, 6.54], [2.284, 7.912, 8.264], [4.888, 9.736, 10.319], [2.138, 6.531, 7.442], [2.01, 1.713, 7.411], [8.513, 1.73, 9.138], [0.846, 8.273, 11.064], [10.11, 5.649, 11.164], [4.866, 6.137, 12.209], [3.814, 0.082, 8.29], [1.738, 9.137, 7.367], [10.515, 5.048, 9.718], [9.055, 0.904, 12.277], [5.14, 7.721, 12.198], [3.779, 1.825, 12.309], [4.836, 1.074, 13.256], [0.465, 4.179, 5.702], [3.65, 2.209, 5.425], [4.726, 9.988, 12.933], [7.888, 9.377, 23.694], [2.64, 2.366, 23.712], [8.109, 7.601, 19.602], [2.641, 9.371, 23.699], [5.084, 5.863, 23.76], [2.993, 7.669, 19.626], [6.513, 2.366, 22.22], [10.328, 2.37, 23.758], [7.888, 2.374, 23.688], [1.268, 9.372, 22.228], [10.33, 5.873, 23.751], [9.862, 1.864, 16.275], [1.573, 7.623, 18.211], [9.314, 2.094, 19.33], [4.041, 2.353, 19.892], [5.566, 2.492, 18.48], [8.359, 3.948, 19.64], [2.64, 5.873, 23.71], [5.084, 2.361, 23.755], [1.27, 2.372, 22.237], [2.935, 4.14, 19.613], [9.275, 5.822, 19.951], [10.653, 4.121, 21.942], [5.12, 9.573, 17.942], [2.676, 7.619, 21.748], [3.975, 9.578, 19.622], [6.764, 9.264, 19.952], [4.818, 7.448, 15.038], [7.925, 7.62, 21.743], [10.75, 5.9, 18.563], [10.651, 7.622, 21.936], [1.522, 5.881, 20.134], [2.68, 4.124, 21.755], [9.183, 7.621, 23.325], [3.932, 0.614, 23.333], [8.049, 0.441, 19.643], [8.922, 9.522, 15.046], [7.926, 4.129, 21.739], [2.747, 0.724, 19.61], [5.083, 9.364, 23.758], [9.642, 4.224, 18.026], [10.329, 9.371, 23.751], [9.179, 0.621, 23.322], [7.923, 0.622, 21.736], [1.545, 9.365, 20.121], [6.69, 6.124, 20.093], [10.652, 0.624, 21.938], [5.397, 0.614, 21.936], [4.017, 5.878, 19.871], [6.366, 9.489, 16.211], [5.402, 4.117, 21.945], [3.932, 7.613, 23.334], [6.862, 2.27, 20.119], [5.516, 5.83, 18.455], [9.18, 4.121, 23.325], [10.742, 9.227, 18.528], [6.514, 9.367, 22.225], [1.485, 2.45, 19.965], [4.054, 0.963, 17.77], [4.442, 7.632, 18.108], [2.676, 0.626, 21.748], [5.4, 7.615, 21.942], [1.594, 4.291, 18.11], [7.89, 5.872, 23.704], [9.368, 9.328, 20.003], [1.271, 5.872, 22.233], [6.519, 5.867, 22.23], [3.935, 4.114, 23.338], [10.92, 2.563, 18.044], [8.976, -0.22, 17.78], [1.888, 0.424, 14.618], [4.349, 4.128, 18.055], [6.76, 7.497, 15.714], [1.939, 2.367, 16.32], [6.927, 7.391, 17.799], [8.734, 4.993, 11.658], [8.041, 0.534, 16.186], [9.573, 7.545, 18.098], [5.82, 3.856, 15.128], [1.568, 8.136, 12.503], [0.803, 2.144, 14.653], [7.056, 9.714, 11.826], [3.194, 0.927, 16.043], [0.985, 7.922, 15.264], [6.07, 5.458, 13.041], [3.5, 9.554, 16.332], [10.093, 8.254, 13.855], [6.326, 2.54, 16.492], [6.049, 5.522, 16.313], [1.239, 0.533, 18.183], [4.536, 1.438, 14.784], [3.057, 8.505, 14.623], [7.94, 5.266, 13.226], [8.792, 6.67, 14.155], [6.607, 0.646, 18.158]]}, "run_times": ["melt and quench of 2 cells with the learned potential PET-MAD, 64 runs (167 atoms): 2,151 to 11,276 s each on 4 vCPUs (AMD EPYC, Intel Xeon).", "r²SCAN relaxation, 127 runs (167 atoms): 520 to 3,984 s each on 16 vCPUs (AMD EPYC, Intel Xeon).", "HSE06 single point, 4 runs (167 atoms): 663 to 1,108 s each on 16 vCPUs (AMD EPYC, Intel Xeon)."]}